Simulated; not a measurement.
{"formula": "La3CTe", "space_group": "Pnma", "property": "relaxed structure and formation energy", "method": {"name": "r²SCAN+rVV10", "program": "dft"}, "notes": ["A learned potential took the relaxation's first steps, and DFT finished it. No distortion of lower symmetry was looked for, except any that an order of spins or orbitals brings, so the crystal may be unstable against one.", "The values with spin–orbit coupling rest on a further run, with no atom moved and the spins started along c. All the others leave it out.", "The hull is built from a list of measured and predicted phases of these elements, in the same method. Most of those were relaxed by a learned potential and then loosely by DFT, which in a few left the potential's cell as it was.", "The states at the Fermi level are averaged over about 0.1 eV.", "A label such as La1 counts that element's sites, in the structure's order.", "Our list of phases has no other structure of this formula, so none was compared.", "r²SCAN+rVV10 can give a metal moments that are too large, or that the real one lacks, and can choose the wrong order."], "caution": "Some of these results are doubtful; see the notes after them.", "values": {"formation_energy_eV_per_atom": -0.884, "energy_above_hull_meV_per_atom": 0, "cohesive_energy_eV_per_atom": 5.46, "band_gap_eV": 0.0, "states_at_fermi_level_per_eV_per_atom": 0.39, "unenhanced_sommerfeld_coefficient_mJ_per_K2_per_mol_of_atoms": 0.92, "density_g_per_cm3": 6.67, "volume_Å3_per_atom": 27.69, "magnetic_order": "ferromagnetic", "kind_of_order_is_decided_in_this_method": false, "net_moment_μB_per_formula_unit": 1.0, "formation_energy_with_spin_orbit_eV_per_atom": -0.883, "band_gap_with_spin_orbit_eV": 0.0, "states_at_fermi_level_with_spin_orbit_per_eV_per_atom": 0.4, "dimensions_of_bonding": 3, "is_polar": false, "nearest_neighbours_Å": {"La–C": 2.47, "La–Te": 3.34}, "neighbours": {"La1": "3 C (1 at 2.68 and 2 at 2.74 Å), 11 La at 3.47 to 4.10 Å and 2 Te at 3.54 and 3.71 Å", "La2": "2 C at 2.64 Å (102° apart), 3 Te (2 at 3.40 and 1 at 3.56 Å) and 7 La at 3.47 to 3.82 Å", "La3": "1 C at 2.47 Å, 4 Te (2 at 3.34 and 2 at 3.35 Å) and 8 La at 3.75 to 4.10 Å", "C": "6 La at 2.47 to 2.74 Å", "Te": "9 La at 3.34 to 3.71 Å"}, "lowest_mixture_of_other_formulas": [{"formula": "La2C2Te", "space_group": "C2/m", "share_of_atoms": 0.5, "formation_energy_eV_per_atom": -1.01, "structure_is_from": "our own calculations"}, {"formula": "La2Te", "space_group": "I4/mmm", "share_of_atoms": 0.3, "formation_energy_eV_per_atom": -1.236, "structure_is_from": "Alexandria"}, {"formula": "La", "share_of_atoms": 0.2}], "energy_above_that_mixture_meV_per_atom": -9}, "structure": {"cell": {"a": 8.932, "b": 4.102, "c": 15.114}, "sites": [["La", "4c", 0.025, 0.25, 0.1004], ["La", "4c", 0.1803, 0.25, 0.5049], ["La", "4c", 0.2877, 0.25, 0.7977], ["C", "4c", 0.1645, 0.25, 0.9438], ["Te", "4c", 0.4212, 0.25, 0.1738]], "relaxed_in": "r²SCAN+rVV10", "before_relaxation": {"source": "a calculated one from the Alexandria database", "space_group": "Pnma", "cell": {"a": 8.948, "b": 4.09, "c": 15.206}, "sites": [["La", "4c", 0.0253, 0.25, 0.0996], ["La", "4c", 0.1801, 0.25, 0.505], ["La", "4c", 0.2874, 0.25, 0.7986], ["C", "4c", 0.1631, 0.25, 0.9436], ["Te", "4c", 0.4202, 0.25, 0.1742]]}}, "notes_on_the_results": {"notes": ["A rougher run with slight opposed spins ended close enough in energy to parallel spins that those may not be the lowest, so the kind of order isn't decided.", "Through its 3 C and 2 Te, La1 shares edges with 9 La, and corners with 13 La (La–C/Te–La 97 to 179°). Through its 2 C and 3 Te, La2 shares edges with 11 La, and corners with 12 La (La–C/Te–La 113 to 172°). Through its 1 C and 4 Te, La3 shares edges with 12 La, and corners with 13 La (La–C/Te–La 130 to 179°).", "The formation energy is relative to double hcp La, graphite and trigonal Te."], "on_the_method": {"known_error": "On compounds with a large volume per atom in our tests, it missed measured formation enthalpies by 0.06 eV per atom and volumes by 1.7% on average. Its competing phases and elements may have used any of our builds. Put on one zero, their energies agreed within 0.13 meV per atom in nine of ten, but about one magnetic run in fifty ended in another state."}}, "run_times": {"relaxation_and_ground_state": ["The learned potential PET-MAD, first guess at the structure, which DFT may not use (20 atoms): 12 s on 4 vCPUs (Intel Xeon).", "r²SCAN+rVV10 single point (20 atoms, 16 k-points, spin-polarised): 57 s on 4 vCPUs (AMD EPYC).", "r²SCAN+rVV10 single point, 11 runs: from 14 s (20 atoms, 180 k-points) to 67 s (20 atoms, 180 k-points, spin-polarised) on 16 vCPUs, summing to 7.1 min.", "r²SCAN+rVV10 relaxation, 2 runs (20 atoms, 72 k-points, 7 steps): 24 s and 71 s (spin-polarised) on 16 vCPUs (AMD EPYC).", "r²SCAN+rVV10 single point with band energies, 5 runs (20 atoms, 180 k-points, spin-polarised): from 59 s (bands at 11 k-points) to 2.4 min (bands at 110 k-points) on 16 vCPUs, summing to 7.1 min.", "r²SCAN+rVV10 single point with density of states (20 atoms, 32 k-points, 256-point k-mesh for the density of states, spin-polarised): 46 s on 16 vCPUs (AMD EPYC).", "r²SCAN+rVV10+SOC single point with density of states (20 atoms, 32 k-points, 256-point k-mesh for the density of states): 4.0 min on 16 vCPUs (AMD EPYC).", "Together these used 5.6 vCPU-hours."]}}